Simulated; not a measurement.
{"formula": "Ag3AsS4", "space_group": "P-43n", "property": "surface energy and band edges", "of": {"face": "(1 0 0)", "terminations": ["half a plane of Ag, with 2 S at 0.49 Å beneath it as cut", "half a plane of Ag, with 2 S at 0.49 Å beneath it as cut"]}, "method": {"name": "r²SCAN on a slab, with HSE06 for the band edges that are marked so", "program": "dft", "known_error": "In our tests on ten faces, ionisation energies were on average 0.4 eV off in HSE06 and 0.8 in r²SCAN, and up to 1.1 and 1.7 too low (MgO), and seven faces' affinities 0.3 and 0.4 eV off on average, and up to 0.9 and 1.2; the surface energy is untested."}, "notes": ["The cut leaves half of one plane on each side, and a face that ends in a whole plane can have very different values.", "The cut breaks 12.2 Ag–S (2.62 Å) bonds per nm², for the two new faces together.", "The slab's two sides end in the same planes, but their atoms may lie differently, so its energy and stress are their means, and any pair of numbers has one for each.", "The slab is bare and stoichiometric. A learned potential (PET-OMat) chose its cut and starting positions, from which r²SCAN relaxed it, with its middle held. A reconstruction may have been missed.", "The remaining notes are on the crystal's structure and ground state.", "r²SCAN puts Cu's and Ag's filled d levels too high, so such a compound's gap is typically 0.6 to 1.1 eV too narrow, and can close."], "caution": "Some of these results are doubtful; see the notes after them.", "values": {"mean_surface_energy_J_per_m2": 0.24, "ionisation_energy_eV": [5.47, 5.44], "electron_affinity_eV": [4.78, 4.74], "ionisation_energy_hse06_eV": [5.94, 5.9], "electron_affinity_hse06_eV": [4.55, 4.51], "mean_tensile_surface_stress_averaged_over_directions_N_per_m": 1.2, "outer_atoms_move_out_from_slab_middle_A": [{"Ag": -0.78}, {"Ag": -0.66}]}, "structure": {"cell": {"a": 7.022}, "sites": [["Ag", "6c", 0.25, 0.5, 0], ["As", "2a", 0, 0, 0], ["S", "8e", 0.18, 0.18, 0.18]], "relaxed_in": "r²SCAN", "starting_structure": "a calculated one from the Open Quantum Materials Database", "slab": {"atoms": 96, "thickness_A": 21.1, "surface_cell": {"a": 7.02, "b": 14.04, "gamma": 90.0}}}, "ground_state": {"method": "r²SCAN", "program": "dft", "energy_above_hull_meV_per_atom": 34, "magnetic_order": "none"}, "notes_on_the_results": {"notes": ["Another cut of this face, which the learned potential puts about as low or lower, wasn't calculated to the end or failed a check.", "The remaining notes are on the crystal's structure and ground state.", "The crystal lies 34 meV per atom above another structure of this formula, a measured one (COD 1509825) in space group Pmn2_1."]}, "run_times": {"this_property": ["The learned potential PET-OMat, first guess at the structure, which DFT may not use (16 atoms): 8 s on 4 vCPUs (Intel Xeon).", "The learned potential PET-OMat, screening and relaxations of candidate slabs, 3 runs (at most 128 atoms): from 3.6 min (1 face) to 9.9 min (8 faces) on 16 vCPUs, summing to 19 min.", "r²SCAN single point, 19 runs: from 19 s (64 atoms, 6 k-points, cell with vacuum) to 12 min (192 atoms, 16 k-points, cell with vacuum) on 16 vCPUs, summing to 56 min.", "r²SCAN single point, 4 runs: from 19 s (16 atoms, 80 k-points) to 1.8 min (32 atoms, 42 k-points) on 4 vCPUs, summing to 4.0 min.", "r²SCAN relaxation in a fixed cell, 10 runs (cell with vacuum): from 60 s (64 atoms, 8 k-points, 5 steps) to 32 min (192 atoms, 9 k-points, 14 steps) on 16 vCPUs, summing to 68 min.", "r²SCAN single point with band energies (96 atoms, 8 k-points, bands at 17 k-points, cell with vacuum): 2.3 min on 16 vCPUs (AMD EPYC).", "r²SCAN single point with band energies (16 atoms, 54 k-points, bands at 1 k-point): 11 s on 4 vCPUs (AMD EPYC).", "r²SCAN single point with band energies (192 atoms, 16 k-points, bands at 12 k-points, cell with vacuum): 15 min on 32 vCPUs (Intel Xeon).", "HSE06 single point with band energies (16 atoms, 54 k-points, bands at 1 k-point): 27 s on 16 vCPUs (AMD EPYC).", "HSE06 single point (64 atoms, 6 k-points, cell with vacuum): 10 min on 16 vCPUs (Intel Xeon).", "Together these used 50 vCPU-hours.", "These runs were for 7 cuts of its faces together."]}}